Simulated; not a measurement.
{"formula": "BaPdP2", "space_group": "Cmcm", "property": "orbital make-up of the electronic states", "method": {"name": "r²SCAN, with Löwdin's projections of the states", "program": "our DFT code", "known_error": "In our tests on 61 crystals, our DFT code and VASP agreed within 0.05 eV on a centre and 1 point on a share nine times in ten, but another choice of orbitals often changes a share by 10 to 60% of itself, and typically moves a centre by 0.1 eV, or by 0.3 for an early metal's d and 0.7 for a metal's p."}, "notes": ["Our DFT code projects the states on free atoms' orbitals, made orthogonal by Löwdin's method, and our own script averages over energy, so counts and shares are approximate.", "A shell's centre is the mean energy of the middle 80% of its filled states, over all its element's atoms, and its marks are the means around their 10% and 90% points. Its count includes its share of the bonds, so a formally empty shell has one too.", "Energies are from the Fermi level, and states are counted down to −12 eV, or −17 for Ba 5p and P 3p. A shell may have gaps between its marks, so its centre is a mean and needn't be a level. Weight in a distant band can pull a mark far out, and the centre too.", "Densities of states are of both spins, and are converged to about 5%, except beside narrow peaks and in dips. Those at the Fermi level are averaged over about 0.1 eV, so beside a steep edge they take in its tail.", "The rest of the states lies in shells that aren't named, such as most elements' outer s, or in no orbital, as between the atoms. Most metals' empty p shells aren't projected on, so their neighbours' counts and shares take in part of that weight.", "The empty d shell of Ba is projected on for the shares, and not for the counts.", "The d shell of Ba is wide enough to take in part of the neighbours' states, so its weight at the Fermi level can be too high.", "These states are calculated without spin–orbit coupling, which would split Ba 5p."], "values": {"filled_shells": {"Ba 5p": {"electrons_per_atom": 6.0, "centre_eV": -13.08, "lower_mark_eV": -13.7, "upper_mark_eV": -11.2}, "Pd 4d": {"electrons_per_atom": 9.2, "centre_eV": -3.56, "lower_mark_eV": -5.3, "upper_mark_eV": -1.6}, "P 3p": {"electrons_per_atom": 3.9, "centre_eV": -3.19, "lower_mark_eV": -6.9, "upper_mark_eV": -0.7}}, "states_at_the_fermi_level_per_eV_per_atom": 0.31, "mean_states_per_eV_per_atom_in_ranges_from_the_fermi_level": {"−1.5 to 0 eV": 0.53, "−0.3 to 0 eV": 0.4, "0 to 0.3 eV": 0.26, "0 to 1.5 eV": 0.29}, "shares_at_the_fermi_level_percent": {"P 3p": 55, "Pd 4d": 22, "Ba 5d": 12, "the rest": 11}, "states_at_the_fermi_level_per_eV_per_atom_of_its_element": {"Ba 5d": 0.14, "Pd 4d": 0.28, "P 3p": 0.34}}, "structure": {"cell": {"a": 4.63, "b": 16.819, "c": 4.368}, "sites": [["Ba", "4c", 0, 0.104, 0.25], ["Pd", "4c", 0, 0.3109, 0.25], ["P", "4c", 0, 0.4659, 0.25], ["P", "4c", 0, 0.7512, 0.25]], "relaxed_in": "r²SCAN", "starting_structure": "a calculated one from the Alexandria database"}, "ground_state": {"method": "r²SCAN", "program": "our DFT code", "energy_above_hull_meV_per_atom": 118, "magnetic_order": "none"}, "notes_on_the_results": {"notes": ["Within 1.5 eV of the Fermi level the density of states, per eV and atom and averaged over about 0.1 eV, is highest (0.67) at the lower end of that range. Within 1.5 eV of the Fermi level it is lowest (0.24) at +1.10 eV.", "The remaining notes are on the crystal's structure and ground state.", "The crystal lies 118 meV per atom above another structure of this formula, one from our own calculations in space group Cmcm too but with its atoms arranged differently."]}, "run_times": {"this_property": ["Our DFT code, r²SCAN single point with density of states, 2 runs (8 atoms, 8×8×8 k-mesh, 15×15×15 k-mesh for the density of states): 41 to 51 s each on 16 vCPUs (Intel Xeon).", "Of these, the runs added for the analysis of the shells (methods run: r²SCAN) used 11 vCPU-minutes.", "Of these, the runs added for the analysis of the Fermi level (methods run: r²SCAN) used 14 vCPU-minutes.", "A calculation may also rest on runs that weren't added for it."]}}